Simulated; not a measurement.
{"what": "Modifying a surface, as before an etch: added Cl, on a rearranged form of bare C54-TiSi₂(001)", "coverage": "6 Cl atoms in the cell, which is 3.8 per nm², or 3/4 for each (1×1) cell of the unreconstructed face", "series": "The coverage changes, through 1, 6, 8, 12, 18 and 24 in the cell.", "method": "Plane-wave PAW DFT in our DFT code, with a smooth cutoff centred on 570 eV, a Γ-centred 3×3 mesh, a dipole correction, and Gaussian smearing of 0.2 eV, extrapolated to zero. Slabs and gases were relaxed in r²SCAN+rVV10. RPBE and rev-vdW-DF2 are single points on the r²SCAN+rVV10 structures and lattice, and of those only rev-vdW-DF2 has dispersion. The cell keeps the untreated lattice, so a modified layer can be strained. Energies have no zero-point, thermal or spin–orbit terms, and none is a barrier. Each slab's energy had a search for lower electronic states, spin-polarised ones included. Each gas is the lowest of a few shapes, in each functional's own lowest spin, which needn't be the measured ground state.", "starting_surface": "Ti₃₂Si₆₄, over 156.7 Å². The slab was cut from the bulk crystal, with 4 atomic layers. The lowest 2 are held at the bulk's places. This four-layer slab takes a slight (2×1) distortion, which is calculated and not a measured one. All that, and any count in its name, describes the surface as it was first made. A further search with nothing added, on learned potentials and then in DFT, found a rearranged form, which is the start here. Its energy against the first, in eV a cell, is -1.05 in r²SCAN+rVV10, -0.67 in RPBE and -0.69 in rev-vdW-DF2. Back bonds broken: 12 Si–Ti and 5 Si–Si. New ones: 1 Ti–Ti, 6 Si–Si and 7 Si–Ti. Atoms other than H, N, O, S and halogens that lie over 1.2 Å from the first places that they best match: 5 Si (up to 3.8 Å; 1 lifted, by up to 1.5) and 2 Ti (up to 3.9 Å). Its top, from which heights count, lies 1.5 Å above the first form's. A real surface needn't have this form.", "search": "Basin hopping with short anneals, on the learned potentials PET-MAD-XS and PET-MAD-S (1.6), which have no spin, tried 6,255 structures, with the added atoms on the surface, in its bonds and beneath it. From the lowest, 200 more were tried on another learned potential. The lowest from a search that began on the surface as it was first made was a start and a candidate too. The lowest structures at a neighbouring coverage (after a further search) and with other added elements were also tried here, first on a learned potential. The surface's own atoms could move, but none was added or lost. A structure didn't count if a molecule had come off, if two like added atoms had bonded, if one lay among the held atoms, or if it stood over 6 Å above the starting top. DFT calculated 23 of them and relaxed 14, with PET-MAD-S choosing the optimiser's steps. DFT ranked them without spin, apart from the few that had a search for lower states, and then tried 13 of the others again with spin. The lowest in this cell needn't be the real surface's form, nor one that it can reach.", "known_errors": "This surface's values haven't been checked against measurements. On elemental metals, r²SCAN+rVV10 overbound 14 measured adatoms by a mean 12% of their bonds (0.41 eV), and RPBE erred by 5%. Against nine measured enthalpies of reactions among main-group gases, the bare electronic energies were off by a mean 2% (0.16 eV) in r²SCAN+rVV10, 8% in RPBE, 5% in rev-vdW-DF2 and 2% in HSE06. Against four of tungsten's fluorides, which also lack spin–orbit coupling, r²SCAN+rVV10 overbound by a mean 7% (0.9 eV). Removal energies haven't been checked against measurements, and aren't etch rates. They can jump by several eV between coverages, with how well the hole heals. Of about 1,600 whose remaining atoms another calculation also reached, a fifth were over 10% lower with the rest in its lowest known form. RPBE's removal energies can be far below the others'. In one test each on Si, TiN and HfO₂, relaxing the slabs in RPBE at its own volume raised them by 1, 5 and 19% (up to 0.65 eV), which closed under a fifth of that difference. A second search, twice as hard and from another seed, ended over 0.05 eV a cell above or below the first in 3 of 78 plain overlayers, and in 33 of 76 rebuilt layers. Those 33 differed by a median 3% of the mean reaction energy (0.04 eV), and four by over 10%. On the same structures and one k-point, VASP differed from our DFT code by a mean 0.7% in both 173 reaction energies (0.01 eV) and 100 removal energies (0.03 eV). Lower structures can still have been missed. A rebuilt layer's shift of levels depends on the structure that its search ended in, which all the methods share. In 76 such layers a second search moved it by a mean 22% (0.24 eV) in r²SCAN+rVV10, and by up to 2 eV, with a change of sign. It moved 78 plain overlayers' shifts by a mean 4%, and seven of those by 0.05 to 0.5 eV.", "lowest_structure_in_r²SCAN+rVV10": "Back bonds broken in the cell: 13. Added atoms that lie beneath a neighbour: 0. Atoms other than H, N, O, S and halogens that lie over 1.2 Å from the starting places that they best match: 4 Si (up to 3.8 Å) and 2 Ti (up to 3.9 Å). New bonds among the surface's own atoms: 12 Si–Ti and 6 Si–Si. These changes count from the rearranged start. Of the back bonds of the surface as it was first made it breaks fewer (none), so some may only undo that rearrangement.", "reaction_energies_eV (negative is downhill)": [{"reaction": "1/2 Cl₂(g) → Cl(surface)", "mean_from_the_starting_surface": {"r²SCAN+rVV10": -2.79, "RPBE": -2.32, "rev-vdW-DF2": -2.68}, "methods_on_its_sign": "they agree", "mean_from_1_to_6_in_the_cell": {"r²SCAN+rVV10": -2.76, "RPBE": -2.38, "rev-vdW-DF2": -2.69}}, {"reaction": "Cl(g) → Cl(surface)", "mean_from_the_starting_surface": {"r²SCAN+rVV10": -4.1, "RPBE": -3.62, "rev-vdW-DF2": -4.09}, "methods_on_its_sign": "they agree"}, {"reaction": "HCl(g) → Cl(surface) + 1/2 H₂(g)", "mean_from_the_starting_surface": {"r²SCAN+rVV10": -1.83, "RPBE": -1.42, "rev-vdW-DF2": -1.82}, "methods_on_its_sign": "they agree"}], "taking_off_an_atom": {"about": "The energy to take one atom of the surface into the gas, alone or with ligands from within 5 Å. PET-MAD-S ranked up to 12 unlike atoms that have enough within that reach, mostly with only their own and the nearest others, and DFT relaxed what the easiest of those left behind. That had no further search, so each value is an upper bound on its reaction's energy in this cell. A lone atom was taken from a modified site. Bonds and moves are net changes, since a like atom can drop into the hole. Only these products were tried.", "from_this_surface": [{"leaves_as": "TiCl(g)", "its_unpaired_electrons_in_r²SCAN+rVV10": 3, "energy_eV": {"r²SCAN+rVV10": 5.79, "RPBE": 5.15, "rev-vdW-DF2": 6.06}, "methods_on_the_sign": "they agree", "bonds_cut": {"Si–Ti": 7}, "its_ligands": "It had 1 of its 1 ligand already.", "atoms_tried": 2, "largest_move_of_the_rest_Å": 0.18}], "from_the_starting_surface": [{"leaves_as": "Ti(g)", "its_unpaired_electrons_in_r²SCAN+rVV10": 4, "energy_eV": {"r²SCAN+rVV10": 6.74, "RPBE": 6.46, "rev-vdW-DF2": 7.1}, "methods_on_the_sign": "they agree", "bonds_cut": {"Ti–Ti": 1, "Si–Ti": 6}, "atoms_tried": 8, "largest_move_of_the_rest_Å": 0.59}]}, "the_modified_layer": {"about": "All in r²SCAN+rVV10, as means over each group. For the surface's own atoms, two numbers are the values before and after the modification. Bonds are judged by distance. A back bond joins two of the starting surface's atoms, other than H and terminal groups, and counts as broken once it's 25% longer or another atom has gone into it. ICOHP (more negative for a stronger covalent bond, and not a bond energy) and the bond order ICOBI come from our DFT code's own, still provisional projection, and compare only between bonds of the same elements. Bader's charges are left out where their basins are in doubt. Löwdin's depend on the projection, and show only trends.", "added_atoms": [{"atoms": "6 Cl, bonded to 1 Ti", "height_over_those_Å": 2.24, "Bader_charge_e": -0.59, "Löwdin_charge_e": -0.3, "Cl–Ti": {"length_Å": 2.238, "ICOHP_eV": -4.62, "ICOBI": 0.88}}], "lowest_and_highest_added_atom_over_the_starting_top_Å": [0.82, 0.84], "mean_distance_to_the_nearest_like_added_atom_Å": {"Cl": 4.65}, "the_surface's_atoms": [{"atoms": "6 Ti, bonded to 1 Cl of the added atoms", "rise_Å": 0.17, "Bader_charge_e": [1.25, 1.43], "change_of_Löwdin_charge_e": 0.06, "back_bonds_an_atom": {"before": 6.8, "kept": 6.0, "broken": 0.8, "new": {"Si": 2.2}}, "kept_back_bonds": {"to": "Si, Ti", "length_Å": [2.636, 2.759], "ICOHP_eV": [-1.87, -1.48], "ICOBI": [0.395, 0.305]}}], "broken_back_bonds_in_the_cell": 13}, "levels_eV": {"work_function_before_and_after": {"r²SCAN+rVV10": [4.5, 5.5], "RPBE": [4.3, 5.31], "rev-vdW-DF2": [4.58, 5.55]}, "its_change": {"r²SCAN+rVV10": 1.0, "RPBE": 1.01, "rev-vdW-DF2": 0.97}}, "other_structures": {"others_that_r²SCAN+rVV10_relaxed_to_within_0.01_to_0.2_eV_a_cell": 3, "some_with_other_sites_or_bonds (which needn't be the next lowest)": [{"r²SCAN+rVV10_energy_above_this_one_eV_a_cell": 0.05, "added_atoms": "3 Cl bonded to 1 Ti; 3 Cl bonded to 2 Ti. Broken bonds of the surface's own: 15. New ones: 14."}, {"r²SCAN+rVV10_energy_above_this_one_eV_a_cell": 0.06, "added_atoms": "3 Cl bonded to 1 Ti; 3 Cl bonded to 2 Ti. Broken bonds of the surface's own: 15. New ones: 16."}, {"r²SCAN+rVV10_energy_above_this_one_eV_a_cell": 1.94, "added_atoms": "4 Cl bonded to 1 Ti; 1 Cl bonded to 1 Si and 1 Ti; 1 Cl bonded to 2 Ti. Broken bonds of the surface's own: 0."}]}, "structure": {"about": "Relaxed in r²SCAN+rVV10, in Cartesian Å, and without its 48 deepest atoms.", "cell": [[12.547, 0.0, 0.0], [-1.763, 12.492, 0.0], [0.0, 0.0, 26.0]], "added": ["Cl 8.38 0.76 10.82", "Cl 9.56 5.49 10.82", "Cl 5.81 8.56 10.80", "Cl 10.37 10.18 10.80", "Cl 1.40 6.95 10.80", "Cl 2.22 11.79 10.80"], "others": ["Ti 9.42 5.46 8.58", "Ti 8.52 0.78 8.58", "Ti 5.85 8.60 8.57", "Ti 10.32 10.14 8.57", "Ti 1.37 7.02 8.56", "Ti 2.26 11.72 8.56", "Si 3.12 1.90 8.43", "Si 2.27 4.34 8.43", "Ti 4.95 3.91 8.40", "Ti 0.44 2.34 8.40", "Si 11.26 0.18 8.36", "Si 6.67 6.06 8.36", "Si 10.27 2.95 8.35", "Si 7.67 3.29 8.35", "Si 3.10 9.27 8.34", "Si 0.53 9.47 8.34", "Si 8.58 7.93 8.34", "Si 7.60 10.81 8.34", "Si 5.02 11.06 8.34", "Si 11.15 7.68 8.34", "Si 5.70 1.46 8.33", "Si -0.31 4.79 8.33", "Si 4.09 6.32 8.33", "Si -0.47 12.42 8.33", "Ti 0.03 10.94 6.32", "Ti 3.60 7.80 6.32", "Ti 6.26 0.01 6.31", "Ti -0.87 6.23 6.31", "Si 3.55 0.55 6.31", "Si 1.84 5.69 6.31", "Ti 8.09 9.37 6.30", "Si 9.89 4.17 6.29", "Si 8.05 2.07 6.29", "Si 9.86 11.45 6.29", "Si 6.31 7.29 6.29", "Ti 7.18 4.69 6.27", "Ti 10.76 1.56 6.27", "Si 8.97 6.74 6.27", "Si 7.21 12.00 6.27", "Si 5.40 9.88 6.27", "Si 10.78 8.86 6.27", "Si 2.71 10.44 6.27", "Si 0.92 8.30 6.27", "Si 5.41 2.61 6.25", "Si -0.02 3.64 6.25", "Si 4.47 5.19 6.24", "Si 0.92 1.05 6.24", "Ti 2.70 3.12 6.24"]}, "run_times": ["r²SCAN+rVV10 relaxation of the starting surface in our DFT code, with other functionals' single points, 2 runs (96 atoms): 1,681 to 2,673 s each on 16 vCPUs (AMD EPYC, Intel Xeon).", "r²SCAN+rVV10 relaxations of a gas in our DFT code, with other functionals' single points, 6 runs (1 to 2 atoms): 29 to 2,824 s each on 8 vCPUs (AMD EPYC).", "r²SCAN+rVV10 relaxations with the treatment undone, in our DFT code (96 atoms): 301 s on 32 vCPUs (AMD EPYC 9755).", "r²SCAN+rVV10 relaxations of the surfaces that products leave behind, in our DFT code, with other functionals' single points, 2 runs (95 to 100 atoms): 2,049 to 4,772 s each on 32 vCPUs (Intel Xeon).", "basin hopping on the learned potentials PET-MAD-XS and PET-MAD-S (1.6), 3 runs (102 atoms): 1,145 to 1,789 s each on 16 vCPUs (AMD EPYC).", "random changes to structures, with no calculation: 8 s on 4 vCPUs (AMD EPYC).", "relaxations with a learned potential, and not DFT, 2 runs (102 atoms): 2 to 35 s each on one shared H100.", "r²SCAN+rVV10 relaxations of a coverage's candidates in our DFT code, with other functionals' single points, 4 runs (102 atoms): 2,584 to 10,425 s each on 32 vCPUs (AMD EPYC, AMD EPYC 9755, Intel Xeon)."]}